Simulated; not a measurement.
{"material": "amorphous As₃₈Se₃₇Te₂₅", "nominal_atomic_percent": {"As": 38.0, "Se": 37.0, "Te": 25.0}, "how_its_cells_were_made": "A learned potential (a NEP) cooled 6 melts of about 100 atoms (starting temperature 1200 K) at 0.7 K/ps, under 0.3 GPa, and another, PET-MAD, annealed them. VASP, in r²SCAN+rVV10 without spin, then relaxed each glass's atoms and volume at 0 K. The melts were cooled under a load, which was chosen to bring six trial glasses near their measured densities. So fast a quench leaves more disorder than a real glass has, and the composition may really crystallise or unmix.", "cell": "Number 5 of 6. One cell's values scatter about the glass's.", "atoms_in_the_cell": {"As": 38, "Se": 37, "Te": 25}, "structure": {"method": "A learned potential's quench, last relaxed in r²SCAN+rVV10 by our DFT code.", "cubic_cell_side_angstrom": 14.479, "positions_angstrom": {"As": [[14.31, 1.8, 7.36], [8.49, 14.19, 9.96], [10.73, 9.48, 11.48], [10.33, 6.42, 1.64], [4.8, 9.69, 0.1], [3.77, 13.08, 1.61], [6.15, 3.71, 6.87], [11.72, 6.35, 14.0], [12.7, 10.85, 8.7], [10.78, 1.05, 1.1], [2.83, 4.53, 3.49], [1.11, 10.72, 14.12], [13.5, 9.01, 6.02], [9.12, 10.14, 13.32], [3.37, 4.82, 11.36], [1.07, 2.28, 1.59], [0.99, 9.26, 2.84], [11.65, 4.2, 7.83], [5.62, 11.01, 6.64], [11.34, 5.16, 10.12], [8.52, 10.59, 8.58], [0.03, 8.6, 13.36], [8.81, 6.23, 6.71], [5.68, 6.3, 2.01], [13.64, 5.4, 1.95], [0.04, 4.68, 10.61], [1.83, 6.56, 8.6], [14.04, 13.96, 0.21], [9.05, 9.53, 6.35], [1.62, 12.22, 10.06], [6.31, 6.42, 4.39], [2.26, 9.75, 7.08], [6.01, 11.76, 13.82], [5.38, 6.0, 7.67], [13.41, 8.05, 3.7], [2.97, 0.78, 8.15], [11.51, 13.55, 2.43], [5.91, 13.48, 2.85]], "Se": [[9.38, 8.62, 9.71], [8.73, 6.4, 4.29], [1.45, 0.87, 14.14], [12.32, 8.68, 14.44], [9.68, 6.77, 12.75], [1.03, 1.41, 9.47], [7.87, 1.96, 10.55], [7.28, 10.9, 11.96], [3.98, 10.71, 2.13], [3.02, 3.72, 1.2], [7.35, 10.49, 4.96], [8.56, 3.86, 7.11], [14.37, 11.06, 1.7], [13.74, 3.46, 0.52], [0.3, 10.19, 9.73], [0.38, 10.92, 5.63], [11.21, 6.4, 6.94], [9.88, 0.67, 8.2], [12.2, 0.62, 13.59], [6.71, 13.48, 8.47], [0.42, 4.69, 3.87], [3.47, 6.84, 3.23], [1.95, 1.65, 6.13], [4.18, 12.66, 12.6], [1.3, 4.83, 12.63], [3.38, 8.18, 9.19], [14.0, 4.22, 7.35], [14.34, 12.4, 12.89], [4.1, 9.5, 5.55], [6.38, 9.52, 8.4], [12.54, 3.56, 11.48], [13.14, 6.73, 10.35], [2.86, 12.75, 8.02], [1.26, 7.65, 6.33], [3.29, 4.82, 7.73], [11.54, 4.95, 3.11], [5.92, 4.03, 4.49]], "Te": [[6.46, 1.32, 1.81], [11.11, 10.92, 5.42], [6.78, 5.41, 9.86], [6.21, 7.41, 11.62], [3.33, 10.58, 11.25], [13.17, 0.56, 3.82], [7.43, 0.24, 6.32], [4.68, 14.14, 5.09], [9.34, 13.51, 3.94], [12.16, 0.49, 9.43], [1.55, 7.63, 0.77], [6.31, 1.62, 12.56], [8.39, 4.65, 1.22], [8.96, 1.81, 3.71], [11.38, 2.07, 5.31], [10.58, 12.31, 13.67], [11.2, 11.94, 10.62], [6.88, 8.53, 1.23], [2.23, 13.72, 3.59], [8.83, 4.39, 12.96], [11.35, 9.49, 3.03], [13.24, 13.13, 7.59], [8.62, 14.25, 0.15], [4.76, 5.78, 13.34], [3.82, 2.17, 11.56]]}}, "density": {"method": "The volume that VASP's r²SCAN+rVV10 gave after the learned potential's quench.", "known_error": "It was about 4% under the measured density in 32 chalcogenide glasses and films.", "g_per_cm3": 4.9}, "thermal_conductivity": {"method": "Calculated by the harmonic theory of Allen and Feldman, in r²SCAN+rVV10 without spin, by our plane-wave PAW DFT code. That relaxed the cell's atoms again at its volume, to 0.003 eV/Å, and found its force constants by perturbation theory, at 300 eV and Γ. They were interpolated to 4×4×4 wavevectors. The long-ranged forces of the Born charges are left out in this cell, where the filled and empty levels at that k-point, which may be a defect's, lie within 0.5 eV, and the levels there are smeared by 0.05 eV. A mode's diffusivity sums its couplings to the others by the heat flux, and we gave that sum's delta function a Gaussian's standard deviation of 0.34 meV, which is four spacings of the lower half of the modes. The modes have Bose–Einstein statistics, and the structure is frozen at every temperature. Anharmonicity, the long free paths of sound waves, any electrons' heat and a film's interfaces are left out.", "known_error": "It usually reads low, and it failed its check on changes. For about 35 chalcogenide glasses and films at room temperature, it gave a median of about 0.75 of the measured value, and 0.6 to 1.15 for eight in ten. Most bulk selenides read about 0.7, as did Ge₂Sb₂Te₅, the best-measured film, while one laboratory's films and two Te-rich glasses mostly read high. It followed the changes among bulk Ge–Ga–Se glasses, but among like tellurides it did worse than assuming none. Other temperatures are unchecked, and many such glasses soften or crystallise below 600 K.", "cautions": ["Some of these results are doubtful; see the notes after them."], "at_300_k_w_per_m_k": 0.144, "along_x_y_and_z_at_300_k_w_per_m_k": [0.175, 0.115, 0.141], "by_temperature_w_per_m_k": {"100 K": 0.134, "150 K": 0.14, "200 K": 0.142, "250 K": 0.143, "300 K": 0.144, "400 K": 0.144, "500 K": 0.145, "600 K": 0.145}, "notes_on_the_results": {"cautions": ["In this cell, some interpolated modes away from Γ are imaginary, and are left out."]}}, "run_times": ["r²SCAN+rVV10 relaxation, perturbation theory and Allen–Feldman sums in our DFT code (100 atoms): 1,065 s on 16 vCPUs (AMD EPYC)."]}